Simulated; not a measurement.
{"formula": "Sr3Ga3TaSi2O14", "space_group": "P321", "property": "piezoelectric response", "method": {"name": "r²SCAN, from the Berry phases and stresses of strained cells, the Born charges and the vibrations at Γ, at 0 K", "program": "dft", "known_error": "In our tests of r²SCAN on three crystals like wurtzite, d₃₃ was 2 to 20% from the measured one, and a soft crystal's coefficients, or those whose electrons' and atoms' parts largely cancel, can be much further off."}, "notes": ["The coefficients are the independent ones of one domain, in Voigt's notation, with x along a and y in the plane of a and b. e is for a held strain, and d for a free crystal.", "The values leave out spin–orbit coupling.", "The remaining notes are on the crystal's structure and ground state.", "In a wide-gap oxide of Ti, V, Nb, Ta, Mo or W, the gap in r²SCAN is typically 0 to 15% below the measured edge of absorption, by our tests."], "structure": {"cell": {"a": 8.306, "c": 5.079}, "sites": [["Sr", "3e", 0.4282, 0, 0], ["Ga", "3f", 0.7457, 0, 0.5], ["Ta", "1a", 0, 0, 0], ["Si", "2d", "1/3", "2/3", 0.5357], ["O", "2d", "1/3", "2/3", 0.2214], ["O", "6g", 0.0949, 0.2218, 0.2311], ["O", "6g", 0.167, 0.6927, 0.6692]], "relaxed_in": "r²SCAN", "starting_structure": "a measured one from the Crystallography Open Database"}, "values": {"largest_longitudinal_e_C_per_m2": 0.39, "largest_longitudinal_d_pC_per_N": 4.3, "largest_shear_d_pC_per_N": 8.7, "size_of_hydrostatic_d_pC_per_N": 0.0, "largest_longitudinal_g_mV_m_per_N": 41.2, "largest_thickness_coupling_k2_percent": 1.0, "largest_shear_thickness_coupling_k2_percent": 3.3, "largest_clamped_film_e31f_C_per_m2": 0.57, "largest_harvesting_figure_GPa": 3.2, "e_C_per_m2": {"e11": -0.39, "e14": -0.07}, "d_pC_per_N": {"d11": -4.3, "d14": -0.9}, "elastic_constants_GPa": {"C11": 158, "C12": 68.1, "C13": 76.1, "C33": 201, "C44": 55.2, "C14": 3.1}}, "ground_state": {"method": "r²SCAN", "program": "dft", "energy_above_hull_meV_per_atom": 0, "magnetic_order": "none"}, "notes_on_the_results": {"notes": ["The longitudinal e is largest in size along a, at −0.39 C/m². Of that, +0.07 comes from the electrons with the atoms held, and −0.46 from the atoms' shifts.", "A plate's most nearly longitudinal thickness vibration has a coupling k² of up to 1.0%, with the plate's normal along a. Along it, the static permittivity with the cell held is 11.5, and the stiffness against stretching is 158 GPa. A shear thickness vibration's k² is up to 3.3%, with the normal along (x, y, z) = (0.00, 1.00, 0.04). Its motion is along (x, y, z) = (1.00, 0.00, 0.00), with an e of 0.40 C/m² in size and a stiffness at zero field of 45.5 GPa. The static permittivity along that normal is 11.5.", "In a film that its substrate holds in the plane, the transverse coefficient e₃₁,f, which is the charge on its faces for a stretch in the plane, is up to 0.57 C/m² in size, with the film's normal along a. With that normal, e₃₁,f is +0.57 C/m² for a stretch along (x, y, z) = (0.00, 0.99, −0.17), against +0.18 for one across that. Of the +0.57, −0.08 comes from the electrons with the atoms held, and +0.65 from the atoms' shifts. The harvesting figure e₃₁,f²/ε is up to 3.2 GPa, with the normal along a, where the film's relative permittivity is 11.6.", "In size, the largest longitudinal d is 4.3 pC/N, along a. The largest voltage coefficient g of a plate with electrodes on its faces, which is d over the free crystal's permittivity, both along its normal, is 41.2 mV m/N, along a. The largest shear coefficient of any cut is 8.7 pC/N in size, with the field along (x, y, z) = (0.00, 1.00, 0.05), and the shear in a plane that contains the field. The crystal isn't polar, so an equal pressure on all sides gives no polarisation."]}, "run_times": {"this_property": ["r²SCAN DFPT Γ-point phonons, permittivity and Born charges with their ground state (23 atoms, 36 k-points, 36-point k-mesh for the density and further k-points of its own for the field's response): 43 s on 16 vCPUs (AMD EPYC).", "r²SCAN single point with Berry-phase polarisation, 5 runs (23 atoms, 45 k-points): 55 to 88 s each on 4 vCPUs (AMD EPYC), summing to 6.5 min.", "Together these used 38 vCPU-minutes."]}}